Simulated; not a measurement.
{"formula": "La5PtSb2", "space_group": "Pbam", "property": "magnetic ground state among collinear orders", "method": {"name": "r²SCAN+rVV10", "program": "dft", "known_error": "On metals with no moment on V to Ni or in an f shell in our tests, it told rightly whether a magnet has a net moment or is an antiferromagnet in 4 of 7, gave moments to 7 of 18 that have no magnetic order, and made weak magnets' moments several times too large. Its competing phases and elements may have used any of our builds. Put on one zero, their energies agreed within 0.13 meV per atom in nine of ten, but about one magnetic run in fifty ended in another state."}, "notes": ["The values leave out spin–orbit coupling."], "caution": "Some of these results are doubtful; see the notes after them.", "values": {"magnetic_order": "none", "kind_of_order_is_decided_in_this_method": true, "net_moment_μB_per_formula_unit": 0.0}, "structure": {"cell": {"a": 8.366, "b": 12.817, "c": 4.713}, "sites": [["La", "2a", 0, 0, 0], ["La", "4g", 0.1408, 0.2943, 0], ["La", "4h", 0.1925, 0.5626, 0.5], ["Pt", "2c", 0, 0.5, 0], ["Sb", "4h", 0.078, 0.8265, 0.5]], "relaxed_in": "r²SCAN+rVV10", "starting_structure": "a calculated one from the Alexandria database"}, "ground_state": {"method": "r²SCAN+rVV10", "program": "dft", "energy_above_hull_meV_per_atom": 6}, "notes_on_the_results": {"notes": ["The crystal lies 6 meV per atom above another structure of this formula, one built by analogy with a form of La₅RuSb₂, in space group Pnma.", "No lower state came from starting with parallel or opposed spins."]}}